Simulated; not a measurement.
{"formula": "Bi2Fe4O9", "space_group": "Pbam", "property": "relaxed structure and ground state", "method": {"name": "B3LYP", "program": "dft", "in_general": "The crystal is relaxed with density functional theory in a plane-wave PAW code, using B3LYP, a hybrid functional that was fitted to molecules, with a fifth of exact exchange, with spin. DFT starts from a learned potential's guess (PET-MAD or PET-OMat) where that lies near the starting structure, and from the starting structure too where the guess goes far. A few collinear magnetic orders are tried wherever a moment survives, and the relaxation keeps the starting symmetry unless such an order lowers it. All this is at 0 K, for perfectly ordered crystals, without zero-point energy, spin–orbit coupling, a Hubbard U or long-range dispersion forces. Here r²SCAN relaxes each crystal first and searches its magnetic orders. B3LYP then relaxes it again on a coarser k-mesh, and its energy is corrected to the usual mesh by the change that r²SCAN shows between the two. In HSE06, where we tested it, that leaves an error of about 2 meV per atom in an insulator, and up to 20 in a metal. Where both functionals give a crystal no moments and a gap of over 0.15 eV, and r²SCAN shows that the coarser mesh displaces its structure, that is corrected in the same way.", "caveats": ["Spin–orbit coupling, which is left out, may narrow this gap. In our tests on 266 insulators with bismuth, pooled over methods from PBE and r²SCAN to hybrids and G₀W₀, it took 0.45 eV off the gap in the median, and up to 1.7."]}, "values": {"volume_Å3_per_atom": 14.15, "density_g_per_cm3": 6.14, "formation_energy_eV_per_atom": -1.622, "band_gap_eV": 3.51, "least_direct_gap_eV": 3.51, "magnetic_order": "antiferromagnetic", "net_spin_moment_μB_per_formula_unit": 0.0, "largest_atomic_spin_moment_μB": 3.93}, "structure": {"cell": {"a": 8.149, "b": 8.566, "c": 6.081}, "sites": [["Bi", "4g", 0.1884, 0.3181, 0], ["Fe", "4e", 0, 0, 0.2614], ["Fe", "4h", 0.1472, 0.6595, 0.5], ["O", "2d", 0, 0.5, 0.5], ["O", "4g", 0.1485, 0.0661, 0], ["O", "4h", 0.1382, 0.0858, 0.5], ["O", "8i", 0.126, 0.7905, 0.2449]], "relaxed_in": "B3LYP", "starting_structure": "a measured one from the Crystallography Open Database", "before_relaxation": {"space_group": "Pbam", "cell": {"a": 7.905, "b": 8.428, "c": 6.005}, "sites": [["Bi", "4g", 0.1761, 0.3285, 0], ["Fe", "4e", 0, 0, 0.257], ["Fe", "4h", 0.149, 0.666, 0.5], ["O", "2d", 0, 0.5, 0.5], ["O", "4g", 0.143, 0.085, 0], ["O", "4h", 0.137, 0.082, 0.5], ["O", "8i", 0.127, 0.802, 0.243]]}}, "measured": ["Measured at an unlisted temperature: a = 7.905 Å, b = 8.428 Å and c = 6.005 Å (Niizeki and Wachi, Zeitschrift für Kristallographie 127, 173, 1968; COD 9008148). The relaxed volume is 6.1% larger. In the measured cell, the relaxed fractional coordinates put every atom within 0.17 Å of its measured place."], "notes_on_the_results": {"notes": ["Relaxed Bi₂Fe₄O₉: space group Pbam, 30 atoms in the primitive cell, 14.15 Å³ per atom, 6.14 g/cm³", "Neighbours: Bi has 4 O (2 at 2.14, 1 at 2.18 and 1 at 2.51 Å) [BiO₄, all to one side, with angles of 74, 88, 90 and 157°]. Fe1 has 6 O (2 at 1.98, 2 at 2.07 and 2 at 2.08 Å) [FeO₆ octahedron, angles 80 to 97°]. Fe2 has 4 O (1 at 1.82, 1 at 1.86 and 2 at 1.92 Å) [FeO₄ tetrahedron]. O1 has 2 Fe at 1.82 Å (180° apart). O2 has 2 Fe at 2.08 Å and 2 Bi at 2.18 and 2.51 Å. O3 has 3 Fe (1 at 1.86 and 2 at 1.98 Å). O4 has 2 Fe at 1.92 and 2.07 Å and 1 Bi at 2.14 Å. The shortest Fe–Fe distance is 2.90 Å and Bi–Fe 3.38 Å.", "DFT ends in this structure both from the starting structure and from a learned potential's guess. Those two relaxations were in r²SCAN, from whose result B3LYP went on.", "Formation energy: −1.622 eV per atom, from rhombohedral Bi (space group R-3m), ferromagnetic bcc Fe (space group Im-3m) and O₂ molecules.", "Magnetism: antiferromagnetic, with no net moment. Spins are parallel out to 2.90 Å, and opposed in all of the Fe1–Fe1 pairs at 3.18 Å and in half of the Fe1–Fe2 pairs at 3.47 Å. The pairs that O bridges at over 140° are Fe–O–Fe at 3.64 Å (180°), all opposed. The moments within atomic spheres, whose radii are about 0.4 of each atom's shortest bond and so grow with it, are Fe1 ±3.93; Fe2 ±3.67 and ±3.64; O3 ±0.07; O4 ±0.20 and ±0.03 μB. r²SCAN searched the magnetic orders from 46 collinear starts, and its best with opposed spins was then relaxed in B3LYP, as were parallel spins. In B3LYP it lies 213 meV per Fe below them. In r²SCAN itself, the best order with opposed spins lies 284 meV per Fe below parallel spins.", "This order shifts atoms by up to 0.02 Å, which is averaged out in the structure above. Before that averaging, Fe1 has 6 O at 1.98 to 2.10 Å.", "r²SCAN had relaxed the crystal to 13.55 Å³ per atom.", "Band gap (B3LYP): 3.51 eV, direct. That is in the zone of the magnetic cell, which is twice as large as the crystal's primitive cell and folds its bands. Spin–orbit coupling, which is left out, may narrow this gap. In our tests on 266 insulators with bismuth, pooled over methods from PBE and r²SCAN to hybrids and G₀W₀, it took 0.45 eV off the gap in the median, and up to 1.7. On this structure r²SCAN's gap is 1.68 eV, and its least direct gap is 1.69 eV."]}, "run_times": {"this_calculation": ["The learned potential PET-OMat, first guess at the structure, which DFT may not use (30 atoms): 10 s on 4 vCPUs (AMD EPYC).", "r²SCAN single point, 22 runs: from 9 s (30 atoms, 36 k-points, light settings) to 2.6 min (30 atoms, 36 k-points, spin-polarised, light settings) on 4 vCPUs, summing to 17 min.", "r²SCAN single point, 30 runs (spin-polarised): from 8 s (30 atoms, 36 k-points, light settings) to 2.0 min (60 atoms, 54 k-points) on 16 vCPUs, summing to 12 min.", "r²SCAN single point, 6 runs (60 atoms, spin-polarised, light settings): from 3 s to 4 s (both of those: 18 k-points) on one H100 GPU, summing to 21 s.", "r²SCAN relaxation, 2 runs (54 k-points, spin-polarised): 36 s (30 atoms, 6 steps) and 2.1 min (60 atoms, 2 steps) on 16 vCPUs (Intel Xeon).", "r²SCAN relaxation, 3 runs (spin-polarised, 6 steps): from 33 s (30 atoms, 24 k-points) to 2.4 min (60 atoms, 16 k-points) on 4 vCPUs, summing to 5.3 min.", "r²SCAN relaxation (60 atoms, 24 k-points, spin-polarised, 8 steps): 9 s on one H100 GPU.", "B3LYP single point (60 atoms, 4 k-points, spin-polarised): 34 s on 32 vCPUs (AMD EPYC).", "B3LYP single point (30 atoms, 8 k-points, spin-polarised): 68 s on 16 vCPUs (Intel Xeon).", "PBEsol+U single point (60 atoms, 4 k-points, spin-polarised): 7 s on 16 vCPUs (AMD EPYC).", "PBEsol+U single point (30 atoms, 8 k-points, spin-polarised): 17 s on 4 vCPUs (Intel Xeon 6975P-C).", "B3LYP single point (60 atoms, 4 k-points, spin-polarised): 4.7 min on 32 vCPUs (AMD EPYC).", "B3LYP single point (30 atoms, 8 k-points, spin-polarised): 2.7 min on 16 vCPUs (AMD EPYC).", "B3LYP relaxation (60 atoms, 4 k-points, spin-polarised, 7 steps): 3.7 min on 32 vCPUs (AMD EPYC).", "B3LYP relaxation (30 atoms, 8 k-points, spin-polarised, 7 steps): 4.1 min on 16 vCPUs (Intel Xeon).", "r²SCAN single point with band energies, 2 runs (60 atoms, 54 k-points, spin-polarised): 93 s (bands at 17 k-points) and 2.8 min (bands at 40 k-points) on 16 vCPUs.", "B3LYP single point with band energies (60 atoms, 6 k-points, bands at 1 k-point, spin-polarised): 3.0 min on 32 vCPUs (AMD EPYC).", "Together these used 15 vCPU-hours and 30 s of an H100."]}}